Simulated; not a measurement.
{"material": "amorphous C₈₀Si₂₀ at 3.013 g/cm³", "family": "covalent amorphous films", "design": {"base": "C", "second": "Si", "second_percent": 20, "third": null, "third_percent": 0, "fourth": null, "fourth_percent": 0, "packing": 102}, "nominal_atomic_percent": {"C": 80.0, "Si": 20.0}, "method": "One cell of this glass, which learned potentials quenched from the melt and DFT then relaxed. One cell's values scatter about the glass's. Springs hindered gas molecules from forming while it was hot, and where there is Si they also hinder any O from bonding to C or H. The density is an input. So fast a quench leaves far more dangling bonds than a real film has, and the composition may really crystallise or unmix. VASP then calculated the cells in r²SCAN+rVV10 at one k-point, without spin. A learned potential proposes how the ions follow a strain or a field, and directions in which it slides are pinned. That can leave one cell's modulus a fifth too high. The moduli are Voigt's averages, an upper bound. Neighbours are counted within 0.4 Å of the sum of their covalent radii but not across four-membered rings, and their means are over the atoms other than hydrogen. The mean bond length averages each kind of bond's median, and leaves out bonds to hydrogen. The formation energy is from the elements' crystals and molecules, with no correction. The electrons' responses are plain r²SCAN's. The spectrum is of independent electrons on a finer mesh, with the empty bands raised by HSE06's shift. The index is at 633 nm, from ε∞ in a finite field, with that spectrum's dispersion.", "check_against_measurements": {"summary": "Against measurements on deposited films, at their measured densities, this method's mean error, and its root-mean-square error in a change, were: Young's modulus 15% high and 31% (9 cases, and 4 with no value); index 31% high and 76% (10 cases, and 7 with no value); dielectric constant κ 4% low and 23% (13 cases, and 1 with no value). Over amorphous materials of all sorts, they were 1% high and 2% for 50 bond lengths, and 1% high and 13% for 53 coordination numbers. The index did no better than predicting no change. No formation energy or thermal conductivity was compared.", "properties": {"Young's modulus": {"bar": "missed, with an error in a change of 31%, against a bar of 22% and 143% for predicting no change", "least_change_taken_as_resolved": "37%"}, "dielectric constant κ": {"bar": "missed, with an error in a change of 23%, against a bar of 15% and 40% for predicting no change", "least_change_taken_as_resolved": "27%"}, "mean bond length": {"bar": "missed, with an error in a change of 2.7% among films, against a bar of 2% and 22% for predicting no change", "least_change_taken_as_resolved": "4%"}, "mean coordination number": {"bar": "missed, with an error in a change of 13% (15% among films), against a bar of 10% and 69% for predicting no change", "least_change_taken_as_resolved": "17%"}}, "failed": {"refractive index": "an error in a change of 76%, against a bar of 3.5% and 18% for predicting no change"}}, "atoms_in_the_cell": {"C": 80, "Si": 20}, "density_g_per_cm3": 3.013, "youngs_modulus_gpa": 418.812, "mean_coordination": 3.74, "mean_bond_length_angstrom": 1.681, "formation_energy_ev_per_atom": 0.551, "pressure_gpa": 6.904, "bulk_modulus_gpa": 247.937, "shear_modulus_gpa": 171.86, "hse06_gap_between_levels_at_gamma_ev": 0.397, "failures": ["It gave no response to a field. Its gap in r²SCAN is under 0.25 eV, which is too narrow for a finite field."], "structure_from_the_learned_potential": {"cubic_cell_side_angstrom": 9.432, "positions_angstrom": {"C": [[7.974, 3.218, 2.3], [0.355, 3.638, 4.774], [3.267, 9.324, 7.206], [0.947, 4.375, 2.419], [2.072, 5.409, 2.203], [2.002, 0.078, 7.947], [4.32, 2.015, 6.969], [0.232, 9.024, 5.864], [7.565, 4.638, 8.794], [7.721, 7.849, 1.702], [3.554, 9.138, 2.825], [6.857, 3.696, 1.417], [8.158, 0.815, 9.078], [2.954, 5.145, 3.381], [5.472, 3.343, 8.942], [9.355, 1.02, 2.182], [8.089, 6.784, 5.712], [8.517, 8.088, 6.418], [7.023, 1.862, 5.761], [4.197, 5.727, 0.519], [3.203, 2.221, 5.824], [1.042, 6.285, 5.217], [1.422, 0.841, 2.687], [5.893, 8.173, 3.907], [7.737, 0.738, 7.775], [8.307, 0.973, 3.412], [7.269, 8.883, 7.03], [7.404, 5.904, 6.684], [6.85, 4.559, 6.344], [7.295, 4.224, 4.935], [5.937, 0.827, 1.801], [8.722, 4.62, 4.777], [6.716, 6.575, 7.717], [0.454, 3.992, 9.389], [7.769, 1.928, 6.946], [7.032, 3.379, 0.002], [2.431, 4.231, 7.142], [3.983, 5.957, 3.836], [4.737, 2.563, 0.669], [1.963, 2.813, 6.684], [0.851, 8.847, 7.253], [5.07, 6.321, 1.619], [0.497, 2.834, 6.024], [3.531, 6.68, 7.09], [9.036, 2.4, 1.486], [2.502, 0.202, 1.989], [5.085, 4.935, 8.96], [8.787, 5.094, 0.173], [5.118, 3.015, 7.462], [5.001, 5.207, 4.464], [9.137, 5.858, 5.184], [8.409, 6.816, 2.675], [3.54, 3.38, 4.954], [9.431, 2.805, 8.555], [1.267, 3.735, 3.753], [7.342, 2.251, 3.339], [4.478, 0.67, 7.545], [0.86, 3.32, 1.302], [4.942, 8.947, 4.866], [5.094, 0.323, 8.923], [7.111, 2.771, 4.705], [6.065, 1.956, 2.543], [6.424, 5.213, 4.086], [2.911, 1.144, 4.704], [5.548, 8.316, 8.906], [8.81, 3.072, 7.171], [7.913, 4.388, 7.344], [6.442, 5.69, 8.859], [5.185, 1.114, 0.599], [5.427, 3.095, 1.931], [6.505, 7.916, 7.842], [9.419, 7.845, 7.61], [8.369, 2.231, 0.058], [2.903, 5.001, 0.885], [3.862, 0.283, 4.091], [1.644, 1.183, 4.04], [4.693, 4.061, 5.211], [5.433, 4.071, 6.48], [0.831, 7.856, 0.793], [2.688, 3.898, 3.98]], "Si": [[8.655, 5.009, 2.116], [5.778, 4.83, 2.398], [5.907, 0.395, 6.133], [3.494, 8.101, 5.889], [4.487, 7.493, 2.892], [1.472, 7.957, 4.703], [0.279, 6.652, 8.943], [6.394, 7.145, 0.675], [7.197, 6.87, 4.127], [1.869, 4.919, 8.794], [6.973, 9.15, 2.776], [4.145, 4.987, 7.352], [0.052, 1.206, 4.97], [0.967, 7.13, 2.513], [2.328, 8.759, 0.321], [3.874, 7.35, 8.831], [8.874, 9.084, 0.893], [2.779, 2.946, 0.708], [1.699, 1.934, 8.311], [1.928, 5.895, 6.629]]}}, "structure_relaxed_by_dft": {"cubic_cell_side_angstrom": 9.432, "positions_angstrom": {"C": [[7.983, 3.218, 2.307], [0.371, 3.657, 4.777], [3.264, 9.309, 7.259], [0.948, 4.372, 2.426], [2.064, 5.421, 2.209], [1.993, 0.091, 7.964], [4.289, 2.004, 6.986], [0.227, 9.038, 5.881], [7.564, 4.628, 8.814], [7.727, 7.836, 1.698], [3.535, 9.136, 2.822], [6.831, 3.685, 1.428], [8.138, 0.802, 9.083], [2.957, 5.119, 3.372], [5.465, 3.333, 8.939], [9.359, 1.022, 2.188], [8.106, 6.786, 5.717], [8.532, 8.081, 6.422], [7.058, 1.858, 5.746], [4.198, 5.738, 0.507], [3.186, 2.216, 5.829], [1.05, 6.304, 5.201], [1.412, 0.84, 2.692], [5.876, 8.171, 3.895], [7.736, 0.727, 7.772], [8.311, 0.978, 3.396], [7.288, 8.874, 7.015], [7.439, 5.894, 6.7], [6.858, 4.556, 6.351], [7.307, 4.242, 4.934], [5.952, 0.848, 1.786], [8.735, 4.636, 4.745], [6.738, 6.571, 7.726], [0.456, 3.977, 9.404], [7.762, 1.929, 6.957], [7.02, 3.357, 0.003], [2.446, 4.225, 7.149], [3.979, 5.946, 3.823], [4.708, 2.568, 0.67], [1.963, 2.815, 6.674], [0.838, 8.88, 7.266], [5.066, 6.334, 1.607], [0.482, 2.839, 6.022], [3.537, 6.692, 7.113], [9.029, 2.393, 1.486], [2.491, 0.213, 1.994], [5.088, 4.916, 8.954], [8.778, 5.079, 0.205], [5.119, 2.989, 7.454], [4.995, 5.207, 4.468], [9.145, 5.869, 5.161], [8.421, 6.835, 2.683], [3.554, 3.35, 4.932], [9.417, 2.795, 8.565], [1.274, 3.723, 3.749], [7.349, 2.248, 3.327], [4.49, 0.663, 7.557], [0.859, 3.312, 1.309], [4.92, 8.946, 4.863], [5.1, 0.324, 8.919], [7.137, 2.779, 4.7], [6.064, 1.967, 2.546], [6.422, 5.23, 4.107], [2.896, 1.153, 4.699], [5.555, 8.315, 8.891], [8.811, 3.067, 7.183], [7.936, 4.398, 7.348], [6.439, 5.674, 8.86], [5.156, 1.113, 0.598], [5.421, 3.109, 1.928], [6.53, 7.915, 7.835], [9.431, 7.846, 7.607], [8.349, 2.225, 0.064], [2.882, 5.029, 0.873], [3.837, 0.277, 4.088], [1.628, 1.189, 4.045], [4.687, 4.053, 5.208], [5.44, 4.057, 6.472], [0.836, 7.848, 0.804], [2.705, 3.858, 3.936]], "Si": [[8.65, 4.99, 2.179], [5.781, 4.856, 2.388], [5.925, 0.396, 6.122], [3.488, 8.089, 5.891], [4.49, 7.484, 2.88], [1.445, 7.986, 4.728], [0.258, 6.648, 8.953], [6.404, 7.124, 0.666], [7.198, 6.886, 4.135], [1.83, 4.966, 8.784], [6.962, 9.151, 2.765], [4.167, 4.994, 7.344], [0.026, 1.222, 4.985], [0.962, 7.105, 2.519], [2.326, 8.755, 0.327], [3.908, 7.344, 8.851], [8.882, 9.081, 0.899], [2.779, 3.002, 0.737], [1.707, 1.968, 8.313], [1.976, 5.865, 6.552]]}}, "run_times": ["melt and quenches on learned NEPs in LAMMPS, and an anneal on PET-MAD-S 1.6, 6 runs (100 atoms): 4,231 to 4,321 s each on 4 vCPUs (AMD EPYC).", "r²SCAN+rVV10 relaxation in VASP, 6 runs (100 atoms): 210 to 855 s each on 16 vCPUs (AMD EPYC, Intel Xeon).", "r²SCAN response to a field in VASP, with no result, 3 runs: 36 to 49 s each on 16 vCPUs (AMD EPYC).", "r²SCAN+rVV10 elastic constants in VASP, 6 runs (100 atoms): 428 to 739 s each on 16 vCPUs (AMD EPYC, Intel Xeon).", "HSE06 levels in VASP, 4 runs (100 atoms): 68 to 100 s each on 16 vCPUs (AMD EPYC, Intel Xeon).", "r²SCAN optical spectrum in VASP, 4 runs (100 atoms): 202 to 297 s each on 16 vCPUs (AMD EPYC, Intel Xeon).", "r²SCAN response to a field in VASP (100 atoms): 1,445 s on 16 vCPUs (AMD EPYC).", "r²SCAN+rVV10 force constants in VASP (100 atoms): 399 s on 16 vCPUs (AMD EPYC)."]}